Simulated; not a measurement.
{"formula": "YSnF7", "space_group": "P2_1/c", "property": "Seebeck coefficient against doping and temperature", "of": {"carriers": "electrons"}, "method": {"name": "Boltzmann equation at a constant relaxation time, on r²SCAN's bands with spin–orbit coupling", "program": "The DFT code and BoltzTraP2 26.3.1", "known_error": "In our only tests with gaps over 1 eV in r²SCAN, on three oxides and TiCoSb, whose gaps reach 2.2 eV, it fell short of all 14 measured coefficients, typically by a third. Our checks add no k-points between the lines that a note describes, so a value can occasionally be off by several times what they show, above all where many bands cross near an edge, as in a supercell."}, "notes": ["Each mass is that of one parabolic band with as many electrons and the same conductivity or Seebeck coefficient.", "The values without an axis are for grains of all orientations side by side. In so low a symmetry the axes are the conductivity's principal ones, which are found anew at each doping and temperature.", "While one sign of carrier conducts, the coefficient depends on how the relaxation time changes with energy, and not on its length. The second set of values has scattering in proportion to the density of states, which in doped crystals missed measurements by more, nearly always falling short, and sometimes had the wrong sign.", "The highest power factor is sought among the dopings of 10¹⁷ to 10²¹ per cm³ that give the coefficient the carriers' own sign, and leave the Fermi level within 0.5 eV of the gap.", "Doping only moves the Fermi level in the static crystal's bands, which is crude at 10²¹ per cm³. Phonon drag and polarons are left out, and whether the crystal can be so doped or so heated isn't calculated.", "The remaining notes are on the crystal's structure and ground state.", "The gap of a halide in r²SCAN is typically 25 to 35% too narrow, by our tests."], "values": {"net_doping_per_cm3": [1e+18, 1e+19, 1e+20, 1e+21], "seebeck_coefficient_microvolt_per_K": {"300 K": [-467, -273, -106, -18], "600 K": [-559, -362, -176, -40], "900 K": [-610, -413, -221, -62]}, "seebeck_coefficient_with_scattering_by_density_of_states_microvolt_per_K": {"300 K": [-420, -227, -70, 8], "600 K": [-506, -309, -127, 3], "900 K": [-554, -357, -166, -8]}, "seebeck_coefficient_by_axis_microvolt_per_K": {"best conducting": {"300 K": [-468, -273, -107, null], "600 K": [-560, -363, -177, null], "900 K": [-612, -415, -223, null]}, "second": {"300 K": [-467, -272, -106, -24], "600 K": [-558, -362, -176, -50], "900 K": [-612, -415, -224, -73]}, "third": {"300 K": [-467, -272, -105, -11], "600 K": [-557, -360, -174, -26], "900 K": [-606, -408, -215, -46]}}, "conductivity_over_relaxation_time_1e18_per_ohm_m_s": {"300 K": [0.033, 0.33, 3.1, 22], "600 K": [0.031, 0.31, 2.9, 20], "900 K": [0.028, 0.28, 2.7, 18]}, "conductivity_over_relaxation_time_by_axis_1e18_per_ohm_m_s": {"best conducting": {"300 K": [0.037, 0.37, 3.5, null], "600 K": [0.035, 0.34, 3.3, null], "900 K": [0.032, 0.31, 3.0, null]}, "second": {"300 K": [0.032, 0.32, 3.0, 21], "600 K": [0.03, 0.3, 2.9, 20], "900 K": [0.027, 0.27, 2.6, 19]}, "third": {"300 K": [0.03, 0.3, 2.8, 19], "600 K": [0.028, 0.28, 2.6, 17], "900 K": [0.025, 0.25, 2.4, 15]}}, "fermi_level_above_the_conduction_band_bottom_eV": {"300 K": [-0.08, -0.01, 0.09, 0.36], "600 K": [-0.21, -0.09, 0.06, 0.35], "900 K": [-0.37, -0.18, 0.01, 0.33]}, "conductivity_mass_in_electron_masses": {"300 K": [0.85, 0.86, 0.9, 1.3], "600 K": [0.92, 0.92, 0.96, 1.4], "900 K": [1.0, 1.0, 1.1, 1.6]}, "seebeck_mass_in_electron_masses": {"300 K": [0.82, 0.82, 0.83, 0.6], "600 K": [0.83, 0.83, 0.84, 0.67], "900 K": [0.83, 0.83, 0.82, 0.7]}, "highest_power_factor_over_relaxation_time_1e10_W_per_m_K2_s": {"300 K": 3.6, "600 K": 9.3, "900 K": 14}, "doping_at_that_power_factor_per_cm3": {"300 K": 6e+19, "600 K": 2e+20, "900 K": 2e+20}, "seebeck_coefficient_at_that_power_factor_microvolt_per_K": {"300 K": -139, "600 K": -146, "900 K": -162}, "gap_of_these_bands_eV": 6.23}, "structure": {"cell": {"a": 8.868, "b": 5.563, "c": 11.966, "beta": 117.62}, "sites": [["Y", "4e", 0.1866, 0.2416, 0.2654], ["Sn", "4e", 0.2719, 0.7433, 0.0431], ["F", "4e", 0.0226, 0.7415, 0.9462], ["F", "4e", 0.0327, 0.5864, 0.7332], ["F", "4e", 0.2558, 0.5448, 0.1741], ["F", "4e", 0.2723, 0.0252, 0.1426], ["F", "4e", 0.2782, 0.055, 0.4553], ["F", "4e", 0.2908, 0.5492, 0.4171], ["F", "4e", 0.479, 0.2268, 0.3605]], "relaxed_in": "r²SCAN", "starting_structure": "a calculated one from the Materials Project"}, "ground_state": {"method": "r²SCAN", "program": "dft", "energy_above_hull_meV_per_atom": 0, "magnetic_order": "none"}, "notes_on_the_results": {"notes": ["The bands have a gap of 6.23 eV, against a gap of 6.23 eV without spin–orbit coupling.", "Within 0.3 eV of their bottom, the conduction bands have minima at Γ (one valley).", "The sums count the calculated bands' states within 1.2 eV of the band edges, with BoltzTraP2's limit on the Fermi function's argument (fd._FD_XMAX) set to 60. For the second set, our script finds the mean squared velocity at each energy in bins of 0.005 meV, on up to eight randomly shifted k-meshes.", "BoltzTraP2 interpolated the bands from 383 k-points that symmetry leaves distinct, and misses further points near the edges by about 1 meV. The crystal's lattice planes lie up to 10.6 Å apart, so each k-point near a band edge was put on a line of 16 across the zone, at right angles to those planes. As a check, the sums were repeated with lines of half as many, and with a Fourier series that is smoother from one line to the next, each time with other random shifts. That changes the given tables of Seebeck coefficients and conductivities by 5% or less, with a coefficient's size taken as at least 86 μV/K and at most 500. Any that it changes by over 5%, or doesn't give, is null, as is an axis's coefficient wherever its conductivity is. So is any mass or power factor that rests on one, or itself changes by over 10%, or whose best doping isn't settled."]}, "run_times": {"this_property": ["r²SCAN+SOC single point with band energies, 2 runs (36 atoms, 24 k-points): 40 s (bands at 28 k-points) and 84 s (bands at 71 k-points) on 16 vCPUs (AMD EPYC).", "r²SCAN+SOC single point with band energies, 3 runs (36 atoms, 24 k-points, bands at 106 k-points): 1.9 to 2.5 min each on 16 vCPUs (Intel Xeon), summing to 6.7 min.", "BoltzTraP2, band interpolation and Boltzmann transport, 3 runs (36 atoms, 39 bands): from 40 s (195 irreducible k-points) to 48 s (383 irreducible k-points) on 4 vCPUs (AMD EPYC), summing to 2.2 min.", "BoltzTraP2, band interpolation and search for valleys (36 atoms, 39 bands, 71 irreducible k-points): 3 s on 4 vCPUs (AMD EPYC).", "Together these used 2.5 vCPU-hours."]}}